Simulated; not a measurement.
{"formula": "Cu2MgSiS4", "space_group": "Pmn2_1", "property": "core-level binding energy in X-ray photoemission", "of": {"line": "Cu 2p3/2"}, "method": {"name": "HSE06 without the valence electrons' spin–orbit coupling, with a core electron taken out of one atom in a supercell of 32 atoms, and the valence electrons relaxed (ΔSCF)", "program": "dft", "known_error": "In our tests without moments, this calculation in HSE06 put 15 measured lines of elements past Ti too low by 0.4 to 2.8 eV, so only differences between one element's crystals should be set against measurements."}, "notes": ["The hole leaves the supercell charged. The DFT code adds 0.41 eV for its periodic images, with the electrons' permittivity of 5.8 to 6.2 that it gives in r²SCAN.", "Counted from the valence band's top, an energy tells as much of that top as of the atom's charge, and a spectrum that is counted from the Fermi level would lie higher.", "The energies are the calculation's own, with no measured line to set their scale. In the supercell, the DFT code's search for a lower state of the electrons was off. Satellites, vibrations and surfaces are left out.", "The remaining notes are on the crystal's structure and ground state.", "r²SCAN puts Cu's and Ag's filled d levels too high, so such a compound's gap is typically 0.6 to 1.1 eV too narrow, and can close."], "structure": {"cell": {"a": 7.543, "b": 6.406, "c": 6.17}, "sites": [["Cu", "4b", 0.2479, 0.1766, 0], ["Mg", "2a", 0, 0.3439, 0.4897], ["Si", "2a", 0, 0.678, 0.9919], ["S", "2a", 0, 0.3587, 0.889], ["S", "2a", 0, 0.6953, 0.3389], ["S", "4b", 0.2284, 0.8379, 0.8691]], "relaxed_in": "r²SCAN", "starting_structure": "a measured one from the Crystallography Open Database"}, "values": {"binding_energy_from_the_valence_band_top_eV": 929.45, "counted_from": "the valence band's top"}, "ground_state": {"method": "r²SCAN", "program": "dft", "energy_above_hull_meV_per_atom": 2, "magnetic_order": "none"}, "notes_on_the_results": {"notes": ["The same calculation in plain r²SCAN gives 935.50 eV. Part of that difference is the core's own, and alike in all of the element's crystals."]}, "run_times": {"this_property": ["HSE06 single point (16 atoms, 16 k-points): 16 s on 16 vCPUs (AMD EPYC).", "r²SCAN DFPT permittivity and Born charges with their ground state (16 atoms, 72 k-points, further k-points of its own for the field's response): 27 s on 16 vCPUs (AMD EPYC).", "pydefect, image-charge correction: 2 s on 4 vCPUs (AMD EPYC).", "HSE06 ΔSCF core-level binding energy from a ground state and a spin-polarised core-hole run (32 atoms, 2×2×2 k-mesh): 18 min on 16 vCPUs (AMD EPYC).", "r²SCAN single point (16 atoms, 16 k-points): 7 s on 4 vCPUs (AMD EPYC).", "r²SCAN ΔSCF core-level binding energy from a ground state and a spin-polarised core-hole run (32 atoms, 2×2×2 k-mesh): 33 s on 16 vCPUs (AMD EPYC).", "Together these used 5.2 vCPU-hours."]}}